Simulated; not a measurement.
{"series": "A molecule breaks one of a surface atom's bonds (the etchant: ClF₃; the proton's relay: none; the surface: amorphous SiO₂ with 4.1 F per nm²; the site: 2; the atom's end groups at first: F₂; the kind of bond: one to the solid; the earlier steps' gas: HF)", "what_changes": "the number of earlier steps on that atom", "about": "These values are gathered from the members' own records, and the series may have further members that aren't given here. A pair of members is compared in the methods that have both. The methods disagree on it if two put it in opposite orders, each by more than any stated margin, and it's otherwise too close to tell if one is within that margin. Signs are counted likewise. A percentage is null where the mean size is within the margin. Agreement between methods doesn't show that they're right.", "quantities": [{"quantity": "the barrier from the lowest earlier minimum on the surface to the saddle, in eV", "methods_and_checks": ["Plane-wave PAW DFT on slabs in VASP 6.6.1, with no zero-point terms. A learned potential proposed the structures, r²SCAN+rVV10 converged them, and any other method is a single point on those. Where 17 saddles from the same search were set against experiments, mostly for small molecules on silicon and metals, r²SCAN+rVV10's energy from the gas was off by 0.38 eV on average (70% of their mean size), and too low in 16. Against seven measured activation energies of eliminations from silanes, halodisilanes and germanes in the gas, r²SCAN+rVV10 with zero-point terms was off by 0.18 eV on average (8%), and missed our mark on the changes between like reactions (0.28 eV off, or about 100% of their mean size). On those molecules ωB97M-V (7%) and CCSD(T) (5%) met our marks. The highest step of one atom's removal didn't predict the measured activation energies of eight whole etches of Si and SiO₂, and missed our mark. Three of those, all by halogens or their atoms, had a stage for which no path to a stable product was found, and the other five were off by 0.8 eV on average (about 80%). These checks, and any counts of repeated searches, are from calculations in our DFT code, another code. The quickest 26 of 28 steps that were searched afresh in both codes had the same sort of outcome, though in one a search found only a part of the path. Their r²SCAN+rVV10 barriers and other energies differed by a mean 0.018 eV (under 2%), and by at most 0.05 eV but for two reaction energies (0.13 and 0.28 eV), whose searches probably found different products. The other 2 weren't compared. RPBE has no dispersion term, so can put a state that dispersion binds, as it does a large adsorbed molecule, far too high. The methods' agreement is therefore also counted without it. A value “on a cluster” is a hybrid's on the slab, corrected to the named method on a cluster that is cut from it, and so isn't independent of that hybrid's."], "members": [{"member": "0, (*O)₂SiF₂, bond to *O (a back bond)", "note": "Its own record lists a doubt. In the lowest product an F also bridges the Cl and another Si, which the equation doesn't show, and its energy includes.", "r²SCAN+rVV10": 0.92, "CCSD(T) on a cluster": 1.09, "HSE06-D3(BJ)": 1.01, "rev-vdW-DF2": 0.8, "RPBE": 0.66, "ωB97M-V on a cluster": 1.06}, {"member": "1, (*O)SiF₃, bond to *O (a back bond)", "note": "Its own record lists a doubt.", "r²SCAN+rVV10": 0.43, "CCSD(T) on a cluster": 0.63, "HSE06-D3(BJ)": 0.61, "rev-vdW-DF2": 0.4, "RPBE": 0.73, "ωB97M-V on a cluster": 0.62}], "agreement": {"margin": 0.03, "all methods but CCSD(T) on a cluster and RPBE and ωB97M-V on a cluster": {"on_each_member's_sign": {"agree": 2, "disagree": 0}, "on_each_pair's_order": {"agree": 1, "disagree": 0}}, "all methods": {"on_each_member's_sign": {"agree": 2, "disagree": 0}, "on_each_pair's_order": {"agree": 0, "disagree": 1}}, "HSE06-D3(BJ) against r²SCAN+rVV10": {"on_each_member's_sign": {"agree": 2, "disagree": 0}, "on_each_pair's_order": {"agree": 1, "disagree": 0}, "mean_difference": 0.135, "mean_absolute_difference_as_percent_of_the_mean_size": 20.0, "mean_absolute_difference_in_changes_between_members_as_percent_of_their_mean_size": 18.4}, "rev-vdW-DF2 against r²SCAN+rVV10": {"on_each_member's_sign": {"agree": 2, "disagree": 0}, "on_each_pair's_order": {"agree": 1, "disagree": 0}, "mean_difference": -0.075, "mean_absolute_difference_as_percent_of_the_mean_size": 11.1, "mean_absolute_difference_in_changes_between_members_as_percent_of_their_mean_size": 18.4}, "CCSD(T) on a cluster against r²SCAN+rVV10": {"on_each_member's_sign": {"agree": 2, "disagree": 0}, "on_each_pair's_order": {"agree": 1, "disagree": 0}, "mean_difference": 0.185, "mean_absolute_difference_as_percent_of_the_mean_size": 27.4, "mean_absolute_difference_in_changes_between_members_as_percent_of_their_mean_size": 6.1}, "RPBE against r²SCAN+rVV10": {"on_each_member's_sign": {"agree": 2, "disagree": 0}, "on_each_pair's_order": {"agree": 0, "disagree": 1}, "mean_difference": 0.02, "mean_absolute_difference_as_percent_of_the_mean_size": 41.5, "mean_absolute_difference_in_changes_between_members_as_percent_of_their_mean_size": 114.3}, "ωB97M-V on a cluster against r²SCAN+rVV10": {"on_each_member's_sign": {"agree": 2, "disagree": 0}, "on_each_pair's_order": {"agree": 1, "disagree": 0}, "mean_difference": 0.165, "mean_absolute_difference_as_percent_of_the_mean_size": 24.4, "mean_absolute_difference_in_changes_between_members_as_percent_of_their_mean_size": 10.2}}}, {"quantity": "the largest rise on the whole way from the reactants to the products, any desorption included, in eV", "methods_and_checks": ["Plane-wave PAW DFT on slabs in VASP 6.6.1, with no zero-point terms. A learned potential proposed the structures, r²SCAN+rVV10 converged them, and any other method is a single point on those. Where 17 saddles from the same search were set against experiments, mostly for small molecules on silicon and metals, r²SCAN+rVV10's energy from the gas was off by 0.38 eV on average (70% of their mean size), and too low in 16. Against seven measured activation energies of eliminations from silanes, halodisilanes and germanes in the gas, r²SCAN+rVV10 with zero-point terms was off by 0.18 eV on average (8%), and missed our mark on the changes between like reactions (0.28 eV off, or about 100% of their mean size). On those molecules ωB97M-V (7%) and CCSD(T) (5%) met our marks. The highest step of one atom's removal didn't predict the measured activation energies of eight whole etches of Si and SiO₂, and missed our mark. Three of those, all by halogens or their atoms, had a stage for which no path to a stable product was found, and the other five were off by 0.8 eV on average (about 80%). These checks, and any counts of repeated searches, are from calculations in our DFT code, another code. The quickest 26 of 28 steps that were searched afresh in both codes had the same sort of outcome, though in one a search found only a part of the path. Their r²SCAN+rVV10 barriers and other energies differed by a mean 0.018 eV (under 2%), and by at most 0.05 eV but for two reaction energies (0.13 and 0.28 eV), whose searches probably found different products. The other 2 weren't compared. RPBE has no dispersion term, so can put a state that dispersion binds, as it does a large adsorbed molecule, far too high. The methods' agreement is therefore also counted without it. A value “on a cluster” is a hybrid's on the slab, corrected to the named method on a cluster that is cut from it, and so isn't independent of that hybrid's."], "members": [{"member": "0, (*O)₂SiF₂, bond to *O (a back bond)", "note": "Its own record lists a doubt. In the lowest product an F also bridges the Cl and another Si, which the equation doesn't show, and its energy includes.", "r²SCAN+rVV10": 0.92, "CCSD(T) on a cluster": 1.09, "HSE06-D3(BJ)": 1.01, "rev-vdW-DF2": 0.8, "RPBE": 1.12, "ωB97M-V on a cluster": 1.06}, {"member": "1, (*O)SiF₃, bond to *O (a back bond)", "note": "Its own record lists a doubt.", "r²SCAN+rVV10": 0.43, "CCSD(T) on a cluster": 0.63, "HSE06-D3(BJ)": 0.61, "rev-vdW-DF2": 0.4, "RPBE": 0.99, "ωB97M-V on a cluster": 0.62}], "agreement": {"margin": 0.03, "all methods but CCSD(T) on a cluster and RPBE and ωB97M-V on a cluster": {"on_each_member's_sign": {"agree": 2, "disagree": 0}, "on_each_pair's_order": {"agree": 1, "disagree": 0}}, "all methods": {"on_each_member's_sign": {"agree": 2, "disagree": 0}, "on_each_pair's_order": {"agree": 1, "disagree": 0}}, "HSE06-D3(BJ) against r²SCAN+rVV10": {"on_each_member's_sign": {"agree": 2, "disagree": 0}, "on_each_pair's_order": {"agree": 1, "disagree": 0}, "mean_difference": 0.135, "mean_absolute_difference_as_percent_of_the_mean_size": 20.0, "mean_absolute_difference_in_changes_between_members_as_percent_of_their_mean_size": 18.4}, "rev-vdW-DF2 against r²SCAN+rVV10": {"on_each_member's_sign": {"agree": 2, "disagree": 0}, "on_each_pair's_order": {"agree": 1, "disagree": 0}, "mean_difference": -0.075, "mean_absolute_difference_as_percent_of_the_mean_size": 11.1, "mean_absolute_difference_in_changes_between_members_as_percent_of_their_mean_size": 18.4}, "CCSD(T) on a cluster against r²SCAN+rVV10": {"on_each_member's_sign": {"agree": 2, "disagree": 0}, "on_each_pair's_order": {"agree": 1, "disagree": 0}, "mean_difference": 0.185, "mean_absolute_difference_as_percent_of_the_mean_size": 27.4, "mean_absolute_difference_in_changes_between_members_as_percent_of_their_mean_size": 6.1}, "RPBE against r²SCAN+rVV10": {"on_each_member's_sign": {"agree": 2, "disagree": 0}, "on_each_pair's_order": {"agree": 1, "disagree": 0}, "mean_difference": 0.38, "mean_absolute_difference_as_percent_of_the_mean_size": 56.3, "mean_absolute_difference_in_changes_between_members_as_percent_of_their_mean_size": 73.5}, "ωB97M-V on a cluster against r²SCAN+rVV10": {"on_each_member's_sign": {"agree": 2, "disagree": 0}, "on_each_pair's_order": {"agree": 1, "disagree": 0}, "mean_difference": 0.165, "mean_absolute_difference_as_percent_of_the_mean_size": 24.4, "mean_absolute_difference_in_changes_between_members_as_percent_of_their_mean_size": 10.2}}}, {"quantity": "the saddle's energy from the gas, in eV", "methods_and_checks": ["Plane-wave PAW DFT on slabs in VASP 6.6.1, with no zero-point terms. A learned potential proposed the structures, r²SCAN+rVV10 converged them, and any other method is a single point on those. Where 17 saddles from the same search were set against experiments, mostly for small molecules on silicon and metals, r²SCAN+rVV10's energy from the gas was off by 0.38 eV on average (70% of their mean size), and too low in 16. Against seven measured activation energies of eliminations from silanes, halodisilanes and germanes in the gas, r²SCAN+rVV10 with zero-point terms was off by 0.18 eV on average (8%), and missed our mark on the changes between like reactions (0.28 eV off, or about 100% of their mean size). On those molecules ωB97M-V (7%) and CCSD(T) (5%) met our marks. The highest step of one atom's removal didn't predict the measured activation energies of eight whole etches of Si and SiO₂, and missed our mark. Three of those, all by halogens or their atoms, had a stage for which no path to a stable product was found, and the other five were off by 0.8 eV on average (about 80%). These checks, and any counts of repeated searches, are from calculations in our DFT code, another code. The quickest 26 of 28 steps that were searched afresh in both codes had the same sort of outcome, though in one a search found only a part of the path. Their r²SCAN+rVV10 barriers and other energies differed by a mean 0.018 eV (under 2%), and by at most 0.05 eV but for two reaction energies (0.13 and 0.28 eV), whose searches probably found different products. The other 2 weren't compared. RPBE has no dispersion term, so can put a state that dispersion binds, as it does a large adsorbed molecule, far too high. The methods' agreement is therefore also counted without it. A value “on a cluster” is a hybrid's on the slab, corrected to the named method on a cluster that is cut from it, and so isn't independent of that hybrid's."], "members": [{"member": "0, (*O)₂SiF₂, bond to *O (a back bond)", "note": "Its own record lists a doubt. In the lowest product an F also bridges the Cl and another Si, which the equation doesn't show, and its energy includes.", "r²SCAN+rVV10": 0.37, "CCSD(T) on a cluster": 0.71, "HSE06-D3(BJ)": 0.64, "rev-vdW-DF2": 0.37, "RPBE": 1.12, "ωB97M-V on a cluster": 0.68}, {"member": "1, (*O)SiF₃, bond to *O (a back bond)", "note": "Its own record lists a doubt.", "r²SCAN+rVV10": 0.13, "CCSD(T) on a cluster": 0.45, "HSE06-D3(BJ)": 0.45, "rev-vdW-DF2": 0.22, "RPBE": 0.99, "ωB97M-V on a cluster": 0.43}], "agreement": {"margin": 0.03, "all methods but CCSD(T) on a cluster and RPBE and ωB97M-V on a cluster": {"on_each_member's_sign": {"agree": 2, "disagree": 0}, "on_each_pair's_order": {"agree": 1, "disagree": 0}}, "all methods": {"on_each_member's_sign": {"agree": 2, "disagree": 0}, "on_each_pair's_order": {"agree": 1, "disagree": 0}}, "HSE06-D3(BJ) against r²SCAN+rVV10": {"on_each_member's_sign": {"agree": 2, "disagree": 0}, "on_each_pair's_order": {"agree": 1, "disagree": 0}, "mean_difference": 0.295, "mean_absolute_difference_as_percent_of_the_mean_size": 118.0, "mean_absolute_difference_in_changes_between_members_as_percent_of_their_mean_size": 20.8}, "rev-vdW-DF2 against r²SCAN+rVV10": {"on_each_member's_sign": {"agree": 2, "disagree": 0}, "on_each_pair's_order": {"agree": 1, "disagree": 0}, "mean_difference": 0.045, "mean_absolute_difference_as_percent_of_the_mean_size": 18.0, "mean_absolute_difference_in_changes_between_members_as_percent_of_their_mean_size": 37.5}, "CCSD(T) on a cluster against r²SCAN+rVV10": {"on_each_member's_sign": {"agree": 2, "disagree": 0}, "on_each_pair's_order": {"agree": 1, "disagree": 0}, "mean_difference": 0.33, "mean_absolute_difference_as_percent_of_the_mean_size": 132.0, "mean_absolute_difference_in_changes_between_members_as_percent_of_their_mean_size": 8.3}, "RPBE against r²SCAN+rVV10": {"on_each_member's_sign": {"agree": 2, "disagree": 0}, "on_each_pair's_order": {"agree": 1, "disagree": 0}, "mean_difference": 0.805, "mean_absolute_difference_as_percent_of_the_mean_size": 322.0, "mean_absolute_difference_in_changes_between_members_as_percent_of_their_mean_size": 45.8}, "ωB97M-V on a cluster against r²SCAN+rVV10": {"on_each_member's_sign": {"agree": 2, "disagree": 0}, "on_each_pair's_order": {"agree": 1, "disagree": 0}, "mean_difference": 0.305, "mean_absolute_difference_as_percent_of_the_mean_size": 122.0, "mean_absolute_difference_in_changes_between_members_as_percent_of_their_mean_size": 4.2}}}, {"quantity": "the adsorption energy, in eV", "methods_and_checks": ["Plane-wave PAW DFT on slabs in VASP 6.6.1, with no zero-point terms. A learned potential proposed the structures, r²SCAN+rVV10 converged them, and any other method is a single point on those. Where 17 saddles from the same search were set against experiments, mostly for small molecules on silicon and metals, r²SCAN+rVV10's energy from the gas was off by 0.38 eV on average (70% of their mean size), and too low in 16. Against seven measured activation energies of eliminations from silanes, halodisilanes and germanes in the gas, r²SCAN+rVV10 with zero-point terms was off by 0.18 eV on average (8%), and missed our mark on the changes between like reactions (0.28 eV off, or about 100% of their mean size). On those molecules ωB97M-V (7%) and CCSD(T) (5%) met our marks. The highest step of one atom's removal didn't predict the measured activation energies of eight whole etches of Si and SiO₂, and missed our mark. Three of those, all by halogens or their atoms, had a stage for which no path to a stable product was found, and the other five were off by 0.8 eV on average (about 80%). These checks, and any counts of repeated searches, are from calculations in our DFT code, another code. The quickest 26 of 28 steps that were searched afresh in both codes had the same sort of outcome, though in one a search found only a part of the path. Their r²SCAN+rVV10 barriers and other energies differed by a mean 0.018 eV (under 2%), and by at most 0.05 eV but for two reaction energies (0.13 and 0.28 eV), whose searches probably found different products. The other 2 weren't compared. RPBE has no dispersion term, so can put a state that dispersion binds, as it does a large adsorbed molecule, far too high. The methods' agreement is therefore also counted without it. A value “on a cluster” is a hybrid's on the slab, corrected to the named method on a cluster that is cut from it, and so isn't independent of that hybrid's."], "members": [{"member": "0, (*O)₂SiF₂, bond to *O (a back bond)", "note": "Its own record lists a doubt. In the lowest product an F also bridges the Cl and another Si, which the equation doesn't show, and its energy includes.", "r²SCAN+rVV10": -0.54, "CCSD(T) on a cluster": -0.38, "HSE06-D3(BJ)": -0.37, "rev-vdW-DF2": -0.43, "RPBE": 0.46, "ωB97M-V on a cluster": -0.38}, {"member": "1, (*O)SiF₃, bond to *O (a back bond)", "note": "Its own record lists a doubt.", "r²SCAN+rVV10": -0.29, "CCSD(T) on a cluster": -0.18, "HSE06-D3(BJ)": -0.16, "rev-vdW-DF2": -0.18, "RPBE": 0.26, "ωB97M-V on a cluster": -0.19}], "agreement": {"margin": 0.03, "all methods but CCSD(T) on a cluster and RPBE and ωB97M-V on a cluster": {"on_each_member's_sign": {"agree": 2, "disagree": 0}, "on_each_pair's_order": {"agree": 1, "disagree": 0}}, "all methods": {"on_each_member's_sign": {"agree": 0, "disagree": 2}, "on_each_pair's_order": {"agree": 0, "disagree": 1}}, "HSE06-D3(BJ) against r²SCAN+rVV10": {"on_each_member's_sign": {"agree": 2, "disagree": 0}, "on_each_pair's_order": {"agree": 1, "disagree": 0}, "mean_difference": 0.15, "mean_absolute_difference_as_percent_of_the_mean_size": 36.1, "mean_absolute_difference_in_changes_between_members_as_percent_of_their_mean_size": 16.0}, "rev-vdW-DF2 against r²SCAN+rVV10": {"on_each_member's_sign": {"agree": 2, "disagree": 0}, "on_each_pair's_order": {"agree": 1, "disagree": 0}, "mean_difference": 0.11, "mean_absolute_difference_as_percent_of_the_mean_size": 26.5, "mean_absolute_difference_in_changes_between_members_as_percent_of_their_mean_size": 0.0}, "CCSD(T) on a cluster against r²SCAN+rVV10": {"on_each_member's_sign": {"agree": 2, "disagree": 0}, "on_each_pair's_order": {"agree": 1, "disagree": 0}, "mean_difference": 0.135, "mean_absolute_difference_as_percent_of_the_mean_size": 32.5, "mean_absolute_difference_in_changes_between_members_as_percent_of_their_mean_size": 20.0}, "RPBE against r²SCAN+rVV10": {"on_each_member's_sign": {"agree": 0, "disagree": 2}, "on_each_pair's_order": {"agree": 0, "disagree": 1}, "mean_difference": 0.775, "mean_absolute_difference_as_percent_of_the_mean_size": 186.7, "mean_absolute_difference_in_changes_between_members_as_percent_of_their_mean_size": 180.0}, "ωB97M-V on a cluster against r²SCAN+rVV10": {"on_each_member's_sign": {"agree": 2, "disagree": 0}, "on_each_pair's_order": {"agree": 1, "disagree": 0}, "mean_difference": 0.13, "mean_absolute_difference_as_percent_of_the_mean_size": 31.3, "mean_absolute_difference_in_changes_between_members_as_percent_of_their_mean_size": 24.0}}}, {"quantity": "the reaction energy, in eV", "methods_and_checks": ["Plane-wave PAW DFT on slabs in VASP 6.6.1, with no zero-point terms. A learned potential proposed the structures, r²SCAN+rVV10 converged them, and any other method is a single point on those. Where 17 saddles from the same search were set against experiments, mostly for small molecules on silicon and metals, r²SCAN+rVV10's energy from the gas was off by 0.38 eV on average (70% of their mean size), and too low in 16. Against seven measured activation energies of eliminations from silanes, halodisilanes and germanes in the gas, r²SCAN+rVV10 with zero-point terms was off by 0.18 eV on average (8%), and missed our mark on the changes between like reactions (0.28 eV off, or about 100% of their mean size). On those molecules ωB97M-V (7%) and CCSD(T) (5%) met our marks. The highest step of one atom's removal didn't predict the measured activation energies of eight whole etches of Si and SiO₂, and missed our mark. Three of those, all by halogens or their atoms, had a stage for which no path to a stable product was found, and the other five were off by 0.8 eV on average (about 80%). These checks, and any counts of repeated searches, are from calculations in our DFT code, another code. The quickest 26 of 28 steps that were searched afresh in both codes had the same sort of outcome, though in one a search found only a part of the path. Their r²SCAN+rVV10 barriers and other energies differed by a mean 0.018 eV (under 2%), and by at most 0.05 eV but for two reaction energies (0.13 and 0.28 eV), whose searches probably found different products. The other 2 weren't compared. RPBE has no dispersion term, so can put a state that dispersion binds, as it does a large adsorbed molecule, far too high. The methods' agreement is therefore also counted without it. A value “on a cluster” is a hybrid's on the slab, corrected to the named method on a cluster that is cut from it, and so isn't independent of that hybrid's."], "members": [{"member": "0, (*O)₂SiF₂, bond to *O (a back bond)", "note": "Its own record lists a doubt. In the lowest product an F also bridges the Cl and another Si, which the equation doesn't show, and its energy includes. It's to the lowest product found, which is at another bond or site than the path. The path's own is -0.24 eV in r²SCAN+rVV10.", "r²SCAN+rVV10": -0.67, "HSE06-D3(BJ)": -0.49, "rev-vdW-DF2": -0.49, "RPBE": 0.36}, {"member": "1, (*O)SiF₃, bond to *O (a back bond)", "note": "Its own record lists a doubt. It's to the lowest product found. The path's own is -0.01 eV in r²SCAN+rVV10.", "r²SCAN+rVV10": -0.69, "HSE06-D3(BJ)": -0.55, "rev-vdW-DF2": -0.65, "RPBE": -0.56}], "agreement": {"margin": 0.03, "all methods but RPBE": {"on_each_member's_sign": {"agree": 2, "disagree": 0}, "on_each_pair's_order": {"agree": 0, "disagree": 0, "too_close_to_tell": 1}}, "all methods": {"on_each_member's_sign": {"agree": 1, "disagree": 1}, "on_each_pair's_order": {"agree": 0, "disagree": 0, "too_close_to_tell": 1}}, "HSE06-D3(BJ) against r²SCAN+rVV10": {"on_each_member's_sign": {"agree": 2, "disagree": 0}, "on_each_pair's_order": {"agree": 0, "disagree": 0, "too_close_to_tell": 1}, "mean_difference": 0.16, "mean_absolute_difference_as_percent_of_the_mean_size": 23.5, "mean_absolute_difference_in_changes_between_members_as_percent_of_their_mean_size": null}, "rev-vdW-DF2 against r²SCAN+rVV10": {"on_each_member's_sign": {"agree": 2, "disagree": 0}, "on_each_pair's_order": {"agree": 0, "disagree": 0, "too_close_to_tell": 1}, "mean_difference": 0.11, "mean_absolute_difference_as_percent_of_the_mean_size": 16.2, "mean_absolute_difference_in_changes_between_members_as_percent_of_their_mean_size": null}, "RPBE against r²SCAN+rVV10": {"on_each_member's_sign": {"agree": 1, "disagree": 1}, "on_each_pair's_order": {"agree": 0, "disagree": 0, "too_close_to_tell": 1}, "mean_difference": 0.58, "mean_absolute_difference_as_percent_of_the_mean_size": 85.3, "mean_absolute_difference_in_changes_between_members_as_percent_of_their_mean_size": null}}}]}